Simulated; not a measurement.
{"formula": "NiPd3Se6", "space_group": "R3", "property": "relaxed structure and formation energy", "method": {"name": "r²SCAN", "program": "dft", "known_error": "On magnetic metals in our tests, it missed measured formation enthalpies by 0.08 eV per atom and volumes by 2% on average. Its competing phases and elements may have used any of our builds. Put on one zero, their energies agreed within 0.13 meV per atom in nine of ten, but about one magnetic run in fifty ended in another state."}, "notes": ["A learned potential took the relaxation's first steps, and DFT finished it. No distortion of lower symmetry was looked for, except any that an order of spins or orbitals brings, so the crystal may be unstable against one.", "The hull is built from a list of measured and predicted phases of these elements, in the same method. Most of those were relaxed by a learned potential and then loosely by DFT, which in a few left the potential's cell as it was.", "In our tests the cohesive energies of 22 transition metals missed by 0.4 eV per atom on average, and a compound carries its elements' errors in proportion.", "The states at the Fermi level are averaged over about 0.1 eV.", "A label such as Pd1 counts that element's sites, in the structure's order.", "The formation energy is relative to ferromagnetic fcc Ni, fcc Pd (ferromagnetic in r²SCAN, unlike the real metal; the moments lower that metal by about 10 meV per Pd atom) and trigonal Se.", "Our list of phases has no other structure of this formula, so none was compared.", "Without a U, r²SCAN can turn an insulating sulfide or selenide with moments into a metal, as r²SCAN did GaV₄S₈ in our tests, though most such metals had no gap in HSE06 either."], "caution": "Some of these results are doubtful; see the notes after them.", "structure": {"cell": {"a": 6.389, "c": 16.688}, "sites": [["Ni", "3a", 0, 0, 0], ["Pd", "3a", 0, 0, 0.1946], ["Pd", "3a", 0, 0, 0.499], ["Pd", "3a", 0, 0, 0.6928], ["Se", "9b", 0.0044, 0.7037, 0.093], ["Se", "9b", 0.0145, 0.3608, 0.2643]], "relaxed_in": "r²SCAN", "before_relaxation": {"source": "a calculated one from the Alexandria database", "space_group": "R3", "cell": {"a": 6.464, "c": 16.646}, "sites": [["Ni", "3a", 0, 0, 0], ["Pd", "3a", 0, 0, 0.1974], ["Pd", "3a", 0, 0, 0.4988], ["Pd", "3a", 0, 0, 0.6949], ["Se", "9b", 0.0047, 0.7064, 0.0937], ["Se", "9b", 0.0139, 0.3621, 0.2655]]}}, "values": {"formation_energy_eV_per_atom": -0.293, "energy_above_hull_meV_per_atom": 60, "cohesive_energy_eV_per_atom": 3.5, "band_gap_eV": 0.0, "states_at_fermi_level_per_eV_per_atom": 0.45, "unenhanced_sommerfeld_coefficient_mJ_per_K2_per_mol_of_atoms": 1.06, "density_g_per_cm3": 7.19, "volume_Å3_per_atom": 19.67, "magnetic_order": "antiferromagnetic", "kind_of_order_is_decided_in_this_method": false, "net_moment_μB_per_formula_unit": 0.0, "dimensions_of_bonding": 3, "is_polar": true, "nearest_neighbours_Å": {"Ni–Se": 2.43, "Pd–Se": 2.53}, "neighbours": {"Ni": "6 Se (3 at 2.43 and 3 at 2.46 Å) [NiSe₆ octahedron, angles 84 to 99°]", "Pd1": "6 Se (3 at 2.54 and 3 at 2.55 Å) [PdSe₆ octahedron, angles 81 to 101°]", "Pd2": "6 Se (3 at 2.54 and 3 at 2.59 Å) [PdSe₆ octahedron, angles 84 to 99°]", "Pd3": "6 Se (3 at 2.53 and 3 at 2.55 Å) [PdSe₆ octahedron, angles 82 to 102°]", "Se1": "1 Ni at 2.46 Å and 3 Pd (1 at 2.53, 1 at 2.54 and 1 at 2.55 Å)", "Se2": "1 Ni at 2.43 Å and 3 Pd (1 at 2.54, 1 at 2.55 and 1 at 2.59 Å)"}, "shortest_distances_of_other_pairs_Å": {"Pd–Pd": 3.23, "Ni–Pd": 3.25}, "lowest_mixture_of_other_formulas": [{"formula": "PdSe2", "space_group": "Pbca", "share_of_atoms": 0.5, "formation_energy_eV_per_atom": -0.325, "structure_is_from": "the Materials Project"}, {"formula": "PdSe", "space_group": "P4_2/m", "share_of_atoms": 0.267, "formation_energy_eV_per_atom": -0.389, "structure_is_from": "the Materials Project"}, {"formula": "Ni3Se4", "space_group": "Fd-3m", "share_of_atoms": 0.233, "formation_energy_eV_per_atom": -0.368, "structure_is_from": "the Materials Project"}], "energy_above_that_mixture_meV_per_atom": 60}, "notes_on_the_results": {"notes": ["Through its 6 Se, Ni shares a face with 1 Pd, edges with 3 Pd, and corners with 9 Pd. Through its 6 Se, Pd1 shares a face with 1 Ni, edges with 3 Pd, and corners with 3 Ni and 6 Pd (Pd–Se–Pd 129 to 132°). Through its 6 Se, Pd2 shares a face with 1 Pd, edges with 3 Pd, and corners with 6 Ni and 3 Pd (Pd–Se–Pd 119°). Through its 6 Se, Pd3 shares a face with 1 Pd, edges with 3 Ni, and corners with 9 Pd (Pd–Se–Pd 119 to 132°).", "The magnetic order is undecided, since the lowest states are too close to rank with confidence. DFT often gives a metal weak moments that the real one lacks, so this one's may not be real."]}, "run_times": {"relaxation_and_ground_state": ["The learned potential PET-OMat, first guess at the structure, which DFT may not use (10 atoms): 15 s on 4 vCPUs (AMD EPYC).", "r²SCAN single point, 4 runs (10 atoms): from 18 s (6×6×6 k-mesh, light settings) to 24 s (98 k-points, spin-polarised, light settings) on 4 vCPUs, summing to 86 s.", "r²SCAN single point, 13 runs: from 14 s (10 atoms, 98 k-points, spin-polarised, light settings) to 2.0 min (20 atoms, 256 k-points, spin-polarised) on 16 vCPUs, summing to 8.3 min.", "r²SCAN relaxation, 2 runs (10 atoms, 6×6×6 k-mesh): 12 s (4 steps) and 30 s (spin-polarised, 6 steps) on 16 vCPUs.", "r²SCAN single point with band energies (20 atoms, 256 k-points, bands at 352 k-points, spin-polarised): 5.9 min on 16 vCPUs (AMD EPYC).", "Together these used 4.1 vCPU-hours."]}}